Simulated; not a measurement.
{"formula": "Ra2VCl6", "space_group": "P2_1/c", "property": "magnetic ordering temperature, exchange couplings and magnons", "method": {"name": "r²SCAN+U+rVV10 (U = 1 eV on V) fit to collinear orders' energies, with a classical Monte Carlo", "program": "The DFT code and UppASD 6.0.2", "known_error": "On oxides and fluorides with a U it was mostly too low, and came within a quarter of the measured ordering temperature for 7 of 9 in our first test but only 1 of 11 in a second, where it gave 0.1 to 2 times the measured one, and it was far too high for a ferromagnetic iodide."}, "notes": ["These values belong to the calculated collinear order, which may well not be the real one, and another order would have others.", "The couplings are from the energies of collinear orders, with the relaxed crystal held. 13 runs were made, in cells of up to 36 atoms. The k-meshes have 12 to 24 points.", "The Curie–Weiss temperature is much rougher than an ordering temperature, and can have the wrong sign where couplings compete.", "A coupling's neighbours are the number of such pairs that an atom of its first site has, on average.", "With the same couplings, quantum spins S would have mean-field and Curie–Weiss temperatures (S + 1)/S times as large as these classical ones.", "With a U the couplings and magnons may still be too strong. Classical spins order too low, which can hide that in the temperature.", "The values leave out spin–orbit coupling.", "The remaining notes are on the crystal's structure and ground state.", "Nearly all the compounds of Ra from which the hull is built are copies of like elements' compounds, so a missing competing phase is likelier than usual.", "In our tests on five chlorides and bromides, the gap in r²SCAN with a U was up to 1.5 eV too narrow.", "r²SCAN+U+rVV10 can choose the wrong magnetic order, or give one to a crystal that really has none."], "caution": "Some of these results are doubtful; see the notes after them.", "structure": {"cell": {"a": 6.976, "b": 6.915, "c": 12.043, "beta": 125.27}, "sites": [["Ra", "4e", 0.2541, 0.0221, 0.7509], ["V", "2a", 0, 0, 0], ["Cl", "4e", 0.2103, -0.0036, 0.2484], ["Cl", "4e", 0.2457, 0.7301, 0.0184], ["Cl", "4e", 0.2892, 0.2278, 0.0205]], "relaxed_in": "r²SCAN+U+rVV10 (U = 1 eV on V)", "starting_structure": "a guess, made by putting other elements into another crystal's structure, with its cell estimated from like compounds, by learned potentials and a fit to DFT's volumes"}, "values": {"neel_temperature_K": 1.6, "mean_field_temperature_K": 3.5, "curie_weiss_temperature_K": -9.6, "model_keeps_the_order": true, "magnon_bandwidth_meV": 1.1, "fastest_magnon_speed_km_per_s": 0.85, "mean_spins_with_what_they_induce_μB": {"V": 3.0}, "chief_couplings": [{"pair": "V–V", "distance_Å": 6.92, "neighbours": 2, "spins": "parallel", "J_meV": -0.22}, {"pair": "V–V", "distance_Å": 6.95, "neighbours": 8, "spins": "opposed", "J_meV": -0.21}, {"pair": "V–V", "distance_Å": 6.98, "neighbours": 2, "spins": "parallel", "J_meV": -0.18}]}, "ground_state": {"method": "r²SCAN+U+rVV10", "program": "dft", "energy_above_hull_meV_per_atom": 0, "magnetic_order": "antiferromagnetic"}, "notes_on_the_results": {"notes": ["They are fitted to E = −Σ J e·e over pairs of unit vectors, so a positive J favours parallel spins. There are 4 couplings, out to 7.0 Å, which take in those of longer bonds. The fit misses the energies by 0.00 meV per spin, where those energies span 1.7 meV per spin.", "All of one atom's couplings add up to: V +0.91 meV. In such a sum each counts as positive where it favours this order. In the model, parallel spins lie 1.7 meV per spin above this order, with the structure held.", "This order isn't quite stable in the model, but cooling it in UppASD finds nothing that is lower by a thousandth of its energy.", "In one direction its order has next to no stiffness, since its layers or chains are hardly coupled or since couplings cancel, and a lone layer or chain of such spins never quite orders. So the Monte Carlo's figure is only an estimate: the temperature at which the order spreads across the finite sample that was simulated, or across one of its layers. Whether and where the real crystal orders would depend on its anisotropy and on quantum fluctuations, which are left out. Couplings that oppose this order cancel 47% of those that favour it. The Monte Carlo's figure is sensitive to errors in that share.", "The magnons are from linear spin-wave theory without anisotropy. The long waves' speed in the slowest direction couldn't be settled.", "The remaining notes are on the crystal's structure and ground state.", "The crystal's relaxation moved far from the starting structure."]}, "run_times": {"this_property": ["r²SCAN+U+rVV10 single point, 13 runs (spin-polarised): from 37 s (18 atoms, 24 k-points) to 3.0 min (36 atoms, 12 k-points) on 16 vCPUs (Intel Xeon), summing to 21 min.", "UppASD, classical Heisenberg Monte Carlo temperature scan with the model's ground state and spin waves (2 spins and 12 couplings per cell, supercells of some thousands of spins): 21 s on 16 vCPUs (Intel Xeon).", "Together these used 5.8 vCPU-hours."]}}